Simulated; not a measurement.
{"formula": "Ca2SiO4", "space_group": "P2_1/c", "property": "orbital make-up of the electronic states", "method": {"name": "r²SCAN, with Löwdin's projections of the states", "program": "our DFT code", "known_error": "In our tests on 61 crystals, our DFT code and VASP agreed within 0.05 eV on a centre and 1 point on a share nine times in ten, but another choice of orbitals often changes a share by 10 to 60% of itself, and typically moves a centre by 0.1 eV, or by 0.3 for an early metal's d and 0.7 for a metal's p."}, "notes": ["Our DFT code projects the states on free atoms' orbitals, made orthogonal by Löwdin's method, and our own script averages over energy, so counts and shares are approximate.", "A shell's centre is the mean energy of the middle 80% of its filled states, over all its element's atoms, and its marks are the means around their 10% and 90% points. Its count includes its share of the bonds, so a formally empty shell has one too.", "What a shell has below the lowest energy that is counted, as in the 2s bands of N, O and F, is left out, so its count can be short.", "Energies are from the valence-band top, and states are counted down to −12 eV. A shell may have gaps between its marks, so its centre is a mean and needn't be a level. Weight in a distant band can pull a mark far out, and the centre too.", "The shares of the highest filled and the lowest empty state are means over any states that are degenerate with them. Those within 0.3 eV can differ, since a flatter band nearby can outweigh that state.", "The empty d shell of Ca is projected on for the shares, and not for the counts.", "The d shell of Ca is wide enough to take in part of the neighbours' states, so its weight in the filled states can be too high.", "The remaining notes are on the crystal's structure and ground state.", "A real form can lie above another if it is made at high pressure or temperature. DFT can also misrank two forms, as r²SCAN puts rutile above anatase, and hcp Co above bcc.", "The gap in r²SCAN is typically 20 to 30% too narrow, by our tests."], "caution": "Some of these results are doubtful; see the notes after them.", "structure": {"cell": {"a": 8.336, "b": 9.636, "c": 9.965, "beta": 97.06}, "sites": [["Ca", "4e", 0.1234, 0.0491, 0.2904], ["Ca", "4e", 0.1716, 0.0788, 0.9284], ["Ca", "4e", 0.3206, 0.0745, 0.5965], ["Ca", "4e", 0.3996, 0.7171, 0.5624], ["Si", "4e", 0.0199, 0.7042, 0.9299], ["Si", "4e", 0.4519, 0.0691, 0.1934], ["O", "4e", 0.0659, 0.1217, 0.7042], ["O", "4e", 0.0393, 0.6304, 0.4019], ["O", "4e", 0.1136, 0.1926, 0.4627], ["O", "4e", 0.1912, 0.6275, -0.0174], ["O", "4e", 0.2868, -0.0139, 0.1337], ["O", "4e", 0.4006, 0.0355, 0.8308], ["O", "4e", 0.4508, 0.0905, 0.3572], ["O", "4e", 0.4611, 0.217, 0.1172]], "relaxed_in": "r²SCAN", "starting_structure": "a measured one from the Crystallography Open Database"}, "values": {"filled_shells": {"Si 3p": {"electrons_per_atom": 0.9, "centre_eV": -3.33, "lower_mark_eV": -3.6, "upper_mark_eV": -2.2}, "O 2p": {"electrons_per_atom": 5.3, "centre_eV": -1.77, "lower_mark_eV": -4.0, "upper_mark_eV": -0.3}}, "shares_within_0.3_eV_of_the_valence_band_top_percent": {"O 2p": 95, "Ca 3d": 3, "the rest": 1}, "shares_within_0.3_eV_of_the_conduction_band_bottom_percent": {"Ca 3d": 9, "O 2p": 3, "Si 3p": 1, "the rest": 87}, "shares_of_the_highest_filled_state_percent": {"O 2p": 96, "Ca 3d": 2, "the rest": 1}, "shares_of_the_lowest_empty_state_percent": {"Ca 3d": 7, "O 2p": 1, "Si 3p": 1, "the rest": 91}}, "ground_state": {"method": "r²SCAN", "program": "our DFT code", "energy_above_hull_meV_per_atom": 16, "magnetic_order": "none"}, "notes_on_the_results": {"notes": ["The rest of the states lies in shells that aren't named, such as most elements' outer s, or in no orbital, as between the atoms. At the conduction-band bottom it is so large that the named shells are a poor description. Most metals' empty p shells aren't projected on, so their neighbours' counts and shares take in part of that weight.", "The remaining notes are on the crystal's structure and ground state.", "The crystal lies 16 meV per atom above another structure of this formula, a measured one (COD 9014595) in space group Pnma."]}, "run_times": {"this_property": ["Our DFT code, r²SCAN single point with density of states, 2 runs (56 atoms, 3×3×3 k-mesh, 252-point k-mesh for the density of states): 3.0 to 3.6 min each on 16 vCPUs (AMD EPYC).", "Of these, the runs added for the analysis of the shells (methods run: r²SCAN) used 57 vCPU-minutes.", "Of these, the runs added for the analysis of the band edges (methods run: r²SCAN) used 48 vCPU-minutes.", "A calculation may also rest on runs that weren't added for it."]}}